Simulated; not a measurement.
{"formula": "Sr2Ti2As2OF2", "space_group": "I4/mmm", "property": "thermal expansion", "method": {"name": "the quasi-harmonic approximation to first order (Grüneisen's relation), by finite displacements in r²SCAN", "program": "The DFT code for the forces and stresses, with our own scripts for the phonons and their sums", "known_error": "In our test of r²SCAN on 31 insulators without moments, mostly simple and all bonded in three dimensions, the mean coefficient near 300 K was typically 9% from the measured one, and nine in ten were within 20%, while the seven whose axes were compared, all uniaxial, were typically 1 × 10⁻⁶/K off along an axis and 4 at worst, which a crystal that expands more may exceed."}, "notes": ["The phonons are frozen waves at one special wavevector, in a supercell of 72 atoms, with the crystal pulled and pushed by up to 0.8%.", "The modes and the stiffness are kept as at 0 K, so above 300 K a real crystal's coefficient usually rises further than these do.", "The full quasi-harmonic approximation, which lets the crystal soften as it swells and here, as a simplification, takes each frequency as a straight line in the strain, is no surer than the first order.", "The listed modes are at the volume of 0 K, and their Grüneisen parameters are for pressure from all sides. A single mode's is less sure than a group's, above all at a low frequency.", "Left out are defects, melting and other changes of phase, and any anharmonicity beyond the modes' shift with strain.", "The spins are held in their order of 0 K at every temperature, so the change of volume as that order is lost, as in Invar, is left out too, as is their heat capacity.", "Heat's excitation of an ion's low-lying d or f levels isn't calculated, so where such levels are unequally filled the axes can be far off.", "A mean coefficient is over the directions, and at one temperature unless a range is named. The bulk moduli are Reuss's bound. Those at 0 and 300 K are the static lattice's at those temperatures' volumes, so they have only the softening that comes from swelling. The modes are grouped by frequency, and their Grüneisen parameters are weighted by heat capacity. Those, the thermal pressures and any compliances are at the volume of 0 K with zero-point motion, and the mean coefficient is the thermal pressure over three times the modulus there.", "Wavevectors q are in the reciprocal axes of the conventional cell.", "The remaining notes are on the crystal's structure and ground state.", "r²SCAN can choose the wrong magnetic order, or give one to a crystal that really has none."], "caution": "The crystal's structure or ground state is in some doubt; see the notes after the results.", "structure": {"cell": {"a": 4.048, "c": 19.511}, "sites": [["Sr", "4e", 0, 0, 0.1774], ["Ti", "4c", 0, 0.5, 0], ["As", "4e", 0, 0, 0.4081], ["O", "2a", 0, 0, 0], ["F", "4d", 0, 0.5, 0.25]], "relaxed_in": "r²SCAN", "starting_structure": "a calculated one from the Materials Project"}, "values": {"mean_linear_expansion_at_300_K_1e-6_per_K": 10.8, "expansion_by_axis_at_300_K_1e-6_per_K": {"a": 9.6, "b": 9.6, "c": 13.2}, "thermal_pressure_by_axis_at_300_K_MPa_per_K": {"a": 2.9, "b": 2.9, "c": 2.1}, "compliances_at_0_K_per_TPa": {"S11 + S12": 4.81, "S13": -2.13, "S33": 12.4}, "mean_linear_expansion_by_temperature_1e-6_per_K": {"100 K": 6.3, "200 K": 9.7, "300 K": 10.8, "400 K": 11.3, "500 K": 11.5, "700 K": 11.7, "1000 K": 11.8, "1300 K": 11.9}, "mean_linear_expansion_from_300_to_1000_K_1e-6_per_K": 11.6, "fully_quasi_harmonic_expansion_at_300_K_1e-6_per_K": 11.3, "mean_gruneisen_parameter_at_300_K": 1.14, "mean_frequency_by_third_of_the_modes_cm-1": {"lowest": 108, "middle": 192, "highest": 339}, "gruneisen_parameter_by_third_of_the_modes": {"lowest": 1.1, "middle": 1.3, "highest": 1.1}, "part_of_mean_expansion_by_third_of_the_modes_1e-6_per_K": {"lowest": 3.6, "middle": 4.2, "highest": 3.0}, "thermal_pressure_at_300_K_MPa_per_K": 2.4, "zero_point_swelling_percent_of_volume": 0.56, "volume_at_300_K_Å3_per_atom": 17.97, "density_at_300_K_g_per_cm3": 4.87, "static_bulk_modulus_GPa": 76, "bulk_modulus_at_0_K_GPa": 74, "bulk_modulus_at_300_K_GPa": 72, "heat_capacity_at_constant_pressure_at_300_K_J_per_K_mol_atoms": 22.9, "specific_heat_at_300_K_J_per_g_K": 0.434, "electrons_part_of_heat_capacity_J_per_K_mol_atoms": 0.1, "calculated_wavevectors": [{"at": "q = (1/4, 0, 1/4)", "modes_as_cm-1_and_gruneisen_parameter": [[61, 1.8], [61, 1.3], [64, -0.8], [90, 1.3], [92, 0.6], [96, 1.8], [97, 1.2], [107, 1.7], [110, 0.7], [111, 0.8], [112, 1.0], [118, 1.0], [121, 0.7], [125, 1.0], [140, 1.1], [143, 1.4], [146, 1.5], [149, 1.2], [154, 1.5], [155, 1.4], [163, 1.1], [166, 1.2], [167, 1.5], [168, 1.5], [169, 1.4], [177, 1.12], [181, 1.06], [185, 1.19], [188, 1.79], [211, 1.04], [216, 1.17], [227, 0.55], [230, 1.76], [230, 1.73], [230, 0.68], [234, 1.77], [244, 1.8], [245, 0.89], [247, 1.82], [251, 0.07], [253, 0.03], [270, 1.27], [281, 0.89], [282, 0.84], [288, 0.82], [294, 1.3], [305, 1.17], [319, 1.09], [320, 1.08], [362, 0.92], [505, 1.64], [527, 1.47], [538, 1.41], [562, 1.22]]}]}, "ground_state": {"method": "r²SCAN", "program": "dft", "energy_above_hull_meV_per_atom": 0, "magnetic_order": "antiferromagnetic"}, "notes_on_the_results": {"notes": ["As a check, another set that samples the zone more coarsely (one special wavevector, in a supercell of 72 atoms) gives a mean coefficient of 11.0 × 10⁻⁶/K and a mean Grüneisen parameter of 1.16, both at 300 K. Along an axis the two sets' coefficients differ by up to 0.9 × 10⁻⁶/K. Both sets were chosen by the learned potential PET-OMat, which gives 16.9 × 10⁻⁶/K for the mean coefficient at 300 K, on a structure that the potential relaxed and DFT didn't.", "In the coarser set of wavevectors, the Grüneisen parameters of the groups of modes differ by up to 0.12, and their mean frequencies by up to 2%.", "Modes with a negative Grüneisen parameter cancel 1% of what the rest adds to the mean coefficient. In the coarser set that share is 3%.", "In DFT the crystal has no imaginary mode at the wavevectors that were calculated for these numbers, near the volume that zero-point motion gives it. The electrons are smeared by 0.25 eV, which can hide an instability that comes from states near the Fermi level. The crystal is stable throughout the zone in the learned potential PET-OMat, on a structure that the potential relaxed and DFT didn't.", "The modes are counted in a larger cell than the crystal's primitive one, so each listed wavevector also has those that are folded onto it.", "A separate calculation of its harmonic spectrum, by frozen waves, found no imaginary mode at its own wavevectors.", "The remaining notes are on the crystal's structure and ground state.", "In its magnetic order, a distortion shifts atoms by up to 0.03 Å, which is averaged out in the structure that is given.", "Without a U, the gap in r²SCAN of a compound with moments on an open d shell can be several times too narrow."]}, "run_times": {"this_property": ["The learned potential PET-OMat, relaxation, and quasi-harmonic phonons in supercells (18-atom unit cell): 1.8 min on 4 vCPUs (Intel Xeon).", "r²SCAN single point, 208 runs (spin-polarised): from 41 s (36 atoms, 75 k-points) to 4.5 min (72 atoms, 24 k-points) on 16 vCPUs, summing to 8.2 h.", "Together these used 131 vCPU-hours."]}}